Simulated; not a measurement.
{"formula": "Sc2ZrCo9", "space_group": "R-3m", "property": "magnetocrystalline anisotropy and orbital moments", "method": {"name": "r²SCAN with spin–orbit coupling, in the projected form, by second variation, summed by tetrahedra, without the spins' canting", "program": "dft", "known_error": "On 20 ferromagnetic metals in our tests, given their measured structures and orders, it had the measured easy direction for 16 and the anisotropy constant within a factor of two for 10, but another order can reverse its sign. r²SCAN has no unique form for spins that can tilt. On 60 random magnets with small cells, in the DFT code but with smearing, older PAW data and coarser k-meshes, the spin–orbit part in its multicollinear form, which we trust less, differed from the projected form's by a median of 21%, and had the other sign for 6."}, "notes": ["The anisotropy field is 2K/M, the magnetic hardness is √(K/μ₀M²), and the bound on the energy product is for a coercivity as large as that field.", "The anisotropy is for 0 K, and includes the dipolar energy. We haven't tested the orbital moments against measurements.", "An element's sites are numbered as they come in the structure.", "The remaining notes are on the crystal's structure and ground state.", "r²SCAN puts the magnetic metals Cr, Fe and Co too low in energy beside many of their compounds, so one that has been made can seem unstable, most of all where that element is among its competing phases.", "r²SCAN can give a metal moments that are too large, or that the real one lacks, and can choose the wrong order."], "values": {"anisotropy_constant_MJ_per_m3": 3.27, "anisotropy_energy_meV_per_magnetic_atom": 0.36, "easy_axis": "c", "direction_is_clear_of_the_k_point_error": true, "anisotropy_field_T": 9.3, "magnetic_hardness_parameter": 2.29, "bound_on_the_energy_product_kJ_per_m3": 155, "spin_magnetisation_T": 0.88, "orbital_moments_μB": {"spins along c": {"Sc": -0.021, "Zr": -0.028, "Co1": 0.091, "Co2": 0.113, "Co3": 0.093}, "spins along a": {"Sc": -0.015, "Zr": -0.03, "Co1": 0.078, "Co2": 0.082, "Co3": 0.083}}}, "structure": {"cell": {"a": 4.83, "c": 23.577}, "sites": [["Sc", "6c", 0, 0, 0.1419], ["Zr", "3a", 0, 0, 0], ["Co", "3b", 0, 0, 0.5], ["Co", "6c", 0, 0, 0.3337], ["Co", "18h", 0.1654, 0.8346, 0.2501]], "relaxed_in": "r²SCAN", "starting_structure": "a calculated one from the Alexandria database"}, "ground_state": {"method": "r²SCAN", "program": "dft", "energy_above_hull_meV_per_atom": 29, "magnetic_order": "ferromagnetic"}, "notes_on_the_results": {"notes": ["Spin–orbit coupling is added to the collinear state by second variation. In r²SCAN the spin moments within atomic spheres are Sc −0.39, Zr −0.47, Co1 1.75, Co2 1.70, Co3 1.71 μB. The magnetic atoms are taken to be those of Co1, Co2 and Co3.", "The easy axis is c. Spins at right angles to it, along a, cost 0.360 meV per magnetic atom more, so K = 3.27 MJ/m³, to within about 0.14 from the k-points and how they are summed.", "In meV per magnetic atom, the energy along a less that along c is made of +0.321 from spin–orbit coupling in second variation with smearing, +0.031 from removing the smearing and +0.008 from the dipolar fields between the atoms (without a sample's shape). Half the change in each element's spin–orbit energy is Sc +0.004, Zr +0.011, Co +0.299. That splits what two elements cause together equally between them, and would add up to the first part if second order were exact.", "Orbital moments are means over a site's atoms, projected on orthogonalised (Löwdin) atomic orbitals, in second variation, and positive where parallel to the atom's spin.", "The dipolar part is summed over the spin density of the run without spin–orbit coupling. It leaves out each atom's field on itself, taking an atom to be all the points that lie nearest to it. With touching spheres as the atoms, it would be +0.009 meV per magnetic atom, in place of +0.008.", "In its projected form, r²SCAN sees the spin density only along the direction that is being tested, so a tilt of the spins away from that direction has no exchange field. Symmetry lets the spins cant when they lie along some of these directions. The projected form leaves out the energy of that canting, which can exceed the whole anisotropy, and reverse its sign.", "By the DFT code's own check, the state without spin–orbit coupling may be unstable. No lower one was sought, and it could have another anisotropy.", "The finest k-mesh has 2,048 points. The directions' energies are summed on it by tetrahedra, which have no smearing but converge more slowly with the k-mesh. The density, the spin and orbital moments and the elements' shares have a Gaussian smearing of 0.1 eV. The PAW data and the cutoff, of 561 eV, are the defaults of the DFT code."]}, "run_times": {"this_property": ["r²SCAN single point (12 atoms, 256 k-points, spin-polarised): 72 s on 4 vCPUs (Intel Xeon).", "NumPy and SciPy, dipolar sum over the spin density: 14 s on 4 vCPUs (Intel Xeon).", "r²SCAN single point with force-theorem magnetic anisotropy, continued from the converged state (12 atoms, 256 k-points, 2,048-point k-mesh for the non-self-consistent bands, spin-polarised): 11 min on 4 vCPUs (Intel Xeon).", "Together these used 48 vCPU-minutes."]}}